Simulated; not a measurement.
{"step": "Ru(acac)2(CO)2* → Ru(acac)(CO)2* + acac*", "covered_by": "NH*, 9 in the cell, or 5.7 a nm²", "abbreviations": {"acac": "acetylacetonate, C5H7O2"}, "face": "Ru(0001)", "about": "Part of a network of reactions for the thermal atomic layer deposition of Ru on itself. The slab was cut from the crystal at rev-vdW-DF2's lattice (a = 2.711, c = 4.276 Å), and is 6.4 Å thick, with its lowest 50% of atoms held. In rev-vdW-DF2's tests of this slab with Cl, CO and an adatom, a finer k-mesh than the energies' moved an energy of adsorption by up to 0.01 eV (0.5%), a wider cell (where the site was the same) by 0.01 eV (0.6%), and more held layers by 0.07 eV (3.3%), where the percentages are of those energies' mean size.", "method": "Plane-wave PAW DFT in our DFT code. rev-vdW-DF2 made the structures and vibrations, from starts that learned potentials proposed, and r²SCAN+rVV10, optB88-vdW and RPBE are single points on those structures. optB88-vdW is close kin to rev-vdW-DF2, so their agreement shows little. RPBE has no dispersion, so it binds large fragments too weakly, to the slab and to each other. A star marks what is adsorbed. Energies are electronic, with no zero-point energy unless they say so. PET-MAD ran with D3 dispersion. The slab is Ru100, with its lowest 50 atoms held, in a cell of 1.59 nm² by 27.5 Å, with a dipole correction. Its k-mesh is 2×2 shifted for structures and 3×3 shifted for energies, which are extrapolated from a Gaussian smearing of 0.2 eV. Each energy had a search for lower electronic states. rev-vdW-DF2's also tested for a magnet, and the other methods have spin only where it found one. In a bond or a structure the slab's atoms are marked (s) and the layer's (l), and z is from the slab's highest atom under the layer alone. Atoms count as bonded within 1.22 times the sum of their covalent radii plus 0.1 Å, and hollows of different stacking aren't told apart. Wavenumbers are with the slab held still, so by the reduced mass the stretch of a bond to one of its atoms is too low, by up to about half where that atom is much the lighter. The layer is held still too, so the stretch of a heavy atom's bond to one of its light atoms can be several times too low. The layer's copies are spectators, and whatever the equation names is added to them. Every structure has that same count, which stay whole on the slab but are arranged anew, and its energy is taken against the layer alone, as its own search arranged it, which needn't be the lowest way. What is added can squeeze the spectators into the rest of a small cell, which can cost more than on a wide face at this coverage. Only a metal atom that is added, bare or in a complex, may bond to spectators, and not if one of its ligands is their like. Any other bond to one counts as another species, and so as another step. Whether such a layer would form, or last at a process's temperature, isn't tested here. Each reactant and product is at its lowest found, in a cell of its own with the whole layer. But Ru(acac)2(CO)2* was sought by landing the free molecule, so a lower form may lie behind a barrier. A path may pass through such a form, and the values still count from the given one.", "the_layer_alone_in_rev-vdW-DF2": {"copies_by_their_bonds": {"N to 3 Ru": 9}}, "search": "The learned potential PET-MAD began 32 scans, tried tops in 96 further arrangements of the spectators, and refined the lowest. DFT tried 3 of its lowest paths, and a lower one may exist. Moves between sites, of the spectators too, are taken to be faster than the step.", "known_errors": ["Against 15 barriers of small molecules on Ru, Rh, Ir and NiAl, derived from measurements (three are those of functionals that match molecular beams, one of them RPBE), the mean absolute error was 0.41 eV (46% of the mean size) in rev-vdW-DF2, 0.50 (55%) in r²SCAN+rVV10, 0.35 (39%) in optB88-vdW and 0.16 (18%) in RPBE. On average rev-vdW-DF2 put the 7 from the gas 0.56 eV (77%) too low, the 5 splittings on the surface 0.29 eV (31%) too low and the 3 recombinations 0.28 eV (22%) too high. In rev-vdW-DF2, 29 differences between them of over 0.2 eV (0.87 on average) were 58% off, and 86% had the right sign. So rev-vdW-DF2 missed our pass mark (0.2 eV and 25%, with differences under 50% off and 85% right in sign). RPBE met it. Trends between faces are barely tested. No measured case had a halogen, a precursor or a large ligand, or was on Mo or a silicide.", "In all 26 whole reactions that were checked against tabulated enthalpies (of metal halides, carbonyls and RuO₄), all four methods put the way from the gaseous precursor to the film too far uphill, by a mean 1.6 to 1.9 eV a molecule (47% to 57% of the mean size). Their spread doesn't show this error, and how it's shared among the steps is unknown.", "That check is of clean faces. Among spectators only two values were checked, water's binding among O on Ru and CO's barrier to burning among O on Rh (with 0.44 of a layer, against the measured 0.5), and the mean absolute error was 0.18 eV (20% of the mean size) in rev-vdW-DF2, 0.33 (37%) in r²SCAN+rVV10, 0.18 (21%) in optB88-vdW and 0.27 (30%) in RPBE. These are too few for a pass.", "A lower arrangement may exist. A fragment that is no step's reactant has seldom had such a start.", "Of 161 random states and tops on covered faces, a search twice as long from another seed found one lower by over 0.1 eV for 29 (18%), by 1.12 eV at most, and only a higher one for 25. It found one for 1 of the 2 that had none.", "In 14 random cases with no spin in the narrower cells, VASP's r²SCAN+rVV10 gave the saddles' heights over their two ends within 0.008 eV of this program's on average (1.0% of their mean size), and 0.04 eV at worst."], "outcome": "The top is a saddle that was converged on DFT's forces, with a negative curvature along its mode. DFT relaxations from its two sides gave the structures before and after it. Those could stop at 0.05 eV/Å, so either may be a shelf and no true minimum. It's the highest point of a path of several stages, not all of which DFT followed.", "top_above_the_reactants_eV": {"covered": {"rev-vdW-DF2": 0.88, "r²SCAN+rVV10": 0.96, "optB88-vdW": 0.82, "RPBE": 0.72, "range": "0.24 eV, 28% of their mean size (0.14 eV without RPBE)"}, "clean": {"rev-vdW-DF2": 0.7, "r²SCAN+rVV10": 0.76, "optB88-vdW": 0.62, "RPBE": 0.78}}, "top_above_the_free_molecule_eV": {"covered": {"rev-vdW-DF2": -1.42, "r²SCAN+rVV10": -2.0, "optB88-vdW": -1.48, "RPBE": 1.89, "range": "3.89 eV, 229% of their mean size (0.58 eV without RPBE)", "signs": "differ, but only by RPBE's"}, "clean": {"rev-vdW-DF2": -2.18, "r²SCAN+rVV10": -2.94, "optB88-vdW": -2.14, "RPBE": 1.31}}, "rise_of_the_top_from_the_clean_face_eV": {"rev-vdW-DF2": 0.76, "r²SCAN+rVV10": 0.94, "optB88-vdW": 0.66, "RPBE": 0.58, "range": "0.36 eV, 49% of their mean size (0.28 eV without RPBE)", "signs": "agree"}, "rates": {"about": "By transition-state theory, at kT/h over the highest in free energy of the top and the two sides, with no tunnelling, diffusion or count of equivalent paths. Where two fragments meet, a constant is per site, and is to be multiplied by both coverages. The adsorbate's atoms vibrate harmonically on a rigid slab, with imaginary modes and those under 50 cm⁻¹ raised to that, which understates the entropy of what is loosely bound. They leave out the layer's own vibrations and the entropy of its arrangements. The products apart have no energy here, so no rise to them is counted.", "°C": [200, 300, 400], "forward": {"rev-vdW-DF2_zero_point_change_to_the_top_eV": -0.04, "rev-vdW-DF2_prefactor_over_the_top_at_300_°C_per_s": "4.7e+13", "log10_rate_constant_per_s": {"rev-vdW-DF2": [4.6, 6.2, 7.4], "r²SCAN+rVV10": [3.8, 5.6, 6.9], "optB88-vdW": [5.2, 6.8, 7.9], "RPBE": [6.4, 7.7, 8.6], "range": [2.6, 2.1, 1.7], "range_without_RPBE": [1.4, 1.2, 1.0]}}, "from_the_gas": {"about": "Of an ideal gas that is trapped at every collision, and then either leaves or takes this step, on 15 sites a nm². It assumes a free way to where the path begins, which may be a ready hole in the layer, so the real chance may be orders of magnitude lower.", "collisions_per_site_and_s_at_10_Pa": [4300.0, 3900.0, 3600.0], "log10_chance_per_collision_if_the_way_in_is_free": {"rev-vdW-DF2": [0.0, 0.0, 0.0], "r²SCAN+rVV10": [0.0, 0.0, 0.0], "optB88-vdW": [0.0, 0.0, 0.0], "RPBE": [-26.8, -23.3, -20.8], "range": [26.8, 23.3, 20.8], "range_without_RPBE": [0.0, 0.0, 0.0]}}}, "in_rev-vdW-DF2": {"apart": {"Ru(acac)2(CO)2*": "Ru to 1 Ru; C to 1 Ru (×2); O to 1 Ru (×3); C to 2 Ru"}, "along_the_path": {"before": {"eV_against_the_top_on_the_structures_mesh": -0.35, "parting_Ru1–O15_Å": 2.22, "bonded": "Ru to 3 Ru; O to 1 Ru (×3); C to 1 Ru (×3); C to 2 Ru"}, "top": {"eV_against_the_top_on_the_structures_mesh": 0.0, "parting_Ru1–O15_Å": 2.46, "bonded": "Ru to 3 Ru; O to 1 Ru (×3); C to 1 Ru; C to 2 Ru"}, "after": {"eV_against_the_top_on_the_structures_mesh": -0.35, "parting_Ru1–O15_Å": 3.52, "bonded": "Ru to 3 Ru; O to 1 Ru (×2); O to 2 Ru; C to 1 Ru; C to 2 Ru"}}, "at_the_top": {"bonds_to_the_slab_Å": {"Ru1–Ru(s)": [2.74, 2.74, 2.74], "O7–Ru(s)": [2.1], "O15–Ru(s)": [2.36], "C30–Ru(s)": [2.06], "C32–Ru(s)": [2.11, 2.48], "O33–Ru(s)": [2.31]}, "own_bonds_Å": {"C2–C6": 1.51, "C6–O7": 1.27, "C6–C8": 1.41, "C8–C10": 1.4, "C10–C11": 1.51, "C10–O15": 1.29, "C16–C20": 1.51, "Ru1–O21": 2.13, "C20–O21": 1.27, "C20–C22": 1.41, "C22–C24": 1.39, "C24–C25": 1.51, "Ru1–O29": 2.12, "C24–O29": 1.28, "Ru1–C30": 2.0, "C30–O31": 1.19, "Ru1–C32": 1.91, "C32–O33": 1.23}, "bader_charge_e": -1.37, "bader_charges_e": {"Ru1": 0.86, "C2": -0.0, "C6": 0.79, "O7": -1.12, "C8": -0.06, "C10": 0.72, "C11": -0.01, "O15": -1.14, "C16": 0.01, "C20": 0.8, "O21": -1.09, "C22": -0.06, "C24": 0.74, "C25": 0.02, "O29": -1.12, "C30": 0.75, "O31": -1.12, "C32": 0.59, "O33": -1.11}, "work_function_eV": {"the_layer_alone": 3.68, "with_it": 3.42}, "wavenumbers_cm-1": "32i 34 43 57 60 66 78 84 97 102 105 114 125 127 134 136 145 152 157 167 175 182 201 231 234 241 247 262 302 356 390 397 409 417 431 438 459 485 504 517 528 555 570 597 619 635 657 760 770 899 915 924 933 988 998 999 1002 1003 1004 1011 1012 1174 1176 1218 1258 1326 1328 1334 1336 1341 1395 1405 1410 1412 1417 1420 1423 1427 1446 1479 1500 1509 1532 1554 1736 2858 2903 2932 2950 2971 2973 2992 3012 3021 3027 3042 3045 3078 3108", "to_the_nearest_spectators_Å": ["O29–H(l) 1.79", "O31–H(l) 2.03", "H27–H(l) 2.26"], "structure_Å": "Ru1 0.00 0.00 2.23; C2 4.42 2.30 3.63; H3 3.66 2.95 4.11; H4 5.09 1.90 4.39; H5 4.98 2.94 2.92; C6 3.70 1.23 2.85; O7 2.90 1.66 1.96; C8 3.96 -0.12 3.14; H9 4.77 -0.31 3.85; C10 3.19 -1.24 2.78; C11 3.56 -2.59 3.34; H12 3.85 -3.26 2.50; H13 2.68 -3.04 3.82; H14 4.39 -2.54 4.06; O15 2.12 -1.23 2.05; C16 1.87 0.74 6.20; H17 1.54 1.79 6.21; H18 2.93 0.73 5.92; H19 1.76 0.30 7.20; C20 1.09 -0.02 5.15; O21 0.94 0.58 4.05; C22 0.61 -1.31 5.45; H23 0.79 -1.71 6.45; C24 -0.09 -2.10 4.54; C25 -0.57 -3.48 4.94; H26 -1.61 -3.63 4.62; H27 0.05 -4.24 4.43; H28 -0.49 -3.64 6.02; O29 -0.37 -1.77 3.33; C30 0.16 1.98 2.02; O31 0.23 2.83 2.86; C32 -1.81 0.44 1.80; O33 -2.75 1.15 2.14; Ru(s) -1.51 -0.70 0.05; Ru(s) 1.24 -0.77 -0.09; Ru(s) -0.10 1.62 0.01; Ru(s) 2.61 1.55 -0.12; Ru(s) -2.87 1.58 -0.12; H(l) -1.52 -2.41 2.12; H(l) -0.13 4.70 2.15; H(l) -0.21 -4.65 2.23"}}, "notes": ["On the clean face, the reactants are still whole on both sides of the saddle, so it only changes how they're bound.", "In RPBE the reactant lies above the free molecule at this structure, so barriers and rates from that state mean little there."], "doubts": ["The barrier to getting through the layer from the gas has no estimate here, and may be what limits this step."], "run_times": ["a search for a fragment's layers with the learned potential PET-MAD (162 atoms): 2,599 s on 16 vCPUs (AMD EPYC).", "anneals by molecular dynamics, and relaxations with a learned potential, and not DFT (118 atoms): 104 s on one shared H100.", "relaxations with a learned potential, and not DFT (118 atoms): 1 s on one shared H100.", "rev-vdW-DF2 relaxation of a slab in our DFT code, 4 runs (118 atoms): 101 to 317 s each on 16 vCPUs (AMD EPYC, Intel Xeon).", "rev-vdW-DF2 single point on a slab in our DFT code, with a search for lower electronic states, 3 runs (118 atoms): 50 to 2,722 s each on 16 vCPUs (AMD EPYC, Intel Xeon).", "a search for a fragment's poses with the learned potential PET-MAD (133 atoms): 1,183 s on 16 vCPUs (AMD EPYC).", "a search for a step's saddles with the learned potential PET-MAD, 3 runs (133 to 151 atoms): 2,497 to 4,434 s each on 16 vCPUs (AMD EPYC).", "a search for a fragment's poses among spectators with the learned potential PET-MAD (151 atoms): 655 s on 16 vCPUs (AMD EPYC).", "rev-vdW-DF2 search for a saddle and its ends in our DFT code, with the learned potential PET-MAD choosing the steps (151 atoms): 5,049 s on 16 vCPUs (AMD EPYC).", "r²SCAN+rVV10 single point on a slab in our DFT code, with a search for lower electronic states, 2 runs (118 to 151 atoms): 401 to 519 s each on 16 vCPUs (AMD EPYC).", "optB88-vdW single point on a slab in our DFT code, with a search for lower electronic states, 2 runs (118 to 151 atoms): 131 to 270 s each on 16 vCPUs (AMD EPYC, Intel Xeon).", "RPBE single point on a slab in our DFT code, with a search for lower electronic states, 2 runs (118 to 151 atoms): 74 to 362 s each on 16 vCPUs (AMD EPYC, Intel Xeon).", "a run of our DFT code that needed more memory (151 atoms): 762 s on 16 vCPUs (Intel Xeon).", "rev-vdW-DF2 single point on a slab in our DFT code, with a search for lower electronic states (151 atoms): 593 s on 32 vCPUs (AMD EPYC).", "rev-vdW-DF2 force constants of an adsorbate by finite differences in our DFT code, 6 runs (151 atoms): 1,539 to 2,921 s each on 16 vCPUs (AMD EPYC, Intel Xeon)."]}